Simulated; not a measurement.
{"formula": "AgGa4S7", "space_group": "Pmn2_1", "property": "electric field gradients and quadrupole couplings", "method": {"name": "r²SCAN+rVV10", "program": "dft", "known_error": "In our tests on 74 crystals, none a known magnet or with a U, 83 quadrupole couplings lay typically 10% from the measured ones, but small ones can be far off, and in four salts with nearly degenerate d orbitals Fe's Mössbauer splittings were mostly 1.6 to 3 times too large."}, "notes": ["The gradients are for atoms at rest. Vzz is the tensor's principal value of largest size. A coupling is the size of eQVzz/h, for the isotope's tabulated quadrupole moment Q (Stone, IAEA, INDC(NDS)-0833, 2021). A site's number counts its element's sites in the structure's order.", "The gradients are those of the magnetic state, whose order, uneven filling of the orbitals or slight distortion can give a site a gradient or an asymmetry that the structure's symmetry forbids. Where it makes a site's atoms differ, the largest is given. An NQR line leaves out the hyperfine field of that order, which would split it.", "The remaining notes are on the crystal's structure and ground state.", "r²SCAN+rVV10 can choose the wrong magnetic order, or give one to a crystal that really has none."], "caution": "The crystal's structure or ground state is in some doubt; see the notes after the results.", "values": {"sites": {"Ag": {"Vzz_1e21_V_per_m2": 15.5, "asymmetry": 0.3}, "Ga1": {"Vzz_1e21_V_per_m2": 4.56, "asymmetry": 0.68, "Vzz_axis": "at 78° to its shortest bond (to S)", "isotope": "69Ga", "quadrupole_coupling_size_MHz": 18.8, "highest_NQR_line_MHz": 10.1}, "Ga2": {"Vzz_1e21_V_per_m2": 3.52, "asymmetry": 0.15, "Vzz_axis": "at 81° to its shortest bond (to S)", "isotope": "69Ga", "quadrupole_coupling_size_MHz": 14.6, "highest_NQR_line_MHz": 7.31}, "S1": {"Vzz_1e21_V_per_m2": -9.72, "asymmetry": 0.65, "isotope": "33S", "quadrupole_coupling_size_MHz": 16.3, "highest_NQR_line_MHz": 8.7}, "S2": {"Vzz_1e21_V_per_m2": -9.32, "asymmetry": 0.31, "isotope": "33S", "quadrupole_coupling_size_MHz": 15.6, "highest_NQR_line_MHz": 7.95}, "S3": {"Vzz_1e21_V_per_m2": -8.87, "asymmetry": 0.68, "isotope": "33S", "quadrupole_coupling_size_MHz": 14.9, "highest_NQR_line_MHz": 7.99}, "S4": {"Vzz_1e21_V_per_m2": -9.96, "asymmetry": 0.23, "isotope": "33S", "quadrupole_coupling_size_MHz": 16.7, "highest_NQR_line_MHz": 8.43}}}, "structure": {"cell": {"a": 14.248, "b": 6.572, "c": 6.139}, "sites": [["Ag", "2a", 0, 0.1663, 0], ["Ga", "4b", 0.1272, 0.6711, 0.1101], ["Ga", "4b", 0.2395, 0.8262, 0.5938], ["S", "2a", 0, 0.802, 0.9412], ["S", "4b", 0.1089, 0.6666, 0.4734], ["S", "4b", 0.143, 0.3603, 0.9491], ["S", "4b", 0.243, 0.1575, 0.4691]], "relaxed_in": "r²SCAN+rVV10", "starting_structure": "a calculated one from the Alexandria database"}, "ground_state": {"method": "r²SCAN+rVV10", "program": "dft", "energy_above_hull_meV_per_atom": 133, "magnetic_order": "ferromagnetic", "kind_of_order_is_decided_in_this_method": false}, "notes_on_the_results": {"notes": ["By Löwdin's projections, Ga1's p orbital along the axis of Vzz holds 0.54 electrons, and the two across it 0.57 each on average; Ga2's p orbital along the axis of Vzz holds 0.53 electrons, and the two across it 0.57 each on average. These counts move charge from anions to cations, so they compare only between sites with like neighbours, and to about 0.03 electron. In our tests an imbalance of under 0.2 electron followed the gradient poorly.", "The remaining notes are on the crystal's structure and ground state.", "The magnetic order is undecided, since the lowest states are too close to rank with confidence.", "In r²SCAN+rVV10, a gap as narrow as this crystal's is often half the real one, or less."]}, "run_times": {"this_property": ["r²SCAN+rVV10 single point with electric field gradients, 2 runs (24 atoms, spin-polarised): 2.0 min (168 k-points) and 6.8 min (336 k-points) on 16 vCPUs (Intel Xeon).", "r²SCAN+rVV10 single point (24 atoms, 168 k-points, spin-polarised): 4.3 min on 16 vCPUs (Intel Xeon).", "Together these used 3.5 vCPU-hours."]}}